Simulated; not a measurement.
{"formula": "Rb2NaIrO6", "space_group": "Fm-3m", "property": "Bader charges", "method": {"name": "r²SCAN, with Bader's analysis of the density", "program": "our DFT code", "known_error": "In our tests on over 100 crystals, our DFT code's and VASP's mean charges of an element differed by 0.01 e in the median, and by about 0.3 e at most, in perchlorates, where our DFT code's match a calculation with all the electrons."}, "notes": ["A Bader charge is not an oxidation state: in a salt it's usually smaller, and in an alloy it also counts how the atoms share the space.", "Our own script averages the atoms' charges, and gives any maximum of the density on a bond between two like atoms of a non-metal or metalloid to those atoms.", "The values leave out spin–orbit coupling."], "caution": "The crystal's structure or ground state is in some doubt; see the notes after the results.", "structure": {"cell": {"a": 8.432}, "sites": [["Rb", "8c", 0.25, 0.25, 0.25], ["Na", "4a", 0, 0, 0], ["Ir", "4b", 0.5, 0.5, 0.5], ["O", "24e", 0.2819, 0, 0]], "relaxed_in": "r²SCAN", "starting_structure": "a calculated one from the Alexandria database"}, "values": {"mean_charges_e": {"Rb": 0.89, "Na": 0.89, "Ir": 2.75, "O": -0.9}, "mean_basin_volumes_Å3": {"Rb": 22.5, "Na": 8.1, "Ir": 9.1, "O": 14.6}}, "ground_state": {"method": "r²SCAN", "program": "our DFT code", "energy_above_hull_meV_per_atom": 73, "magnetic_order": "none"}, "notes_on_the_results": {"notes": ["The remaining notes are on the crystal's structure and ground state.", "In our tests on compounds of Rh, Ir, Pd, Pt or Au with oxygen or a halogen, so narrow a gap in r²SCAN was typically 45 to 65% narrower than HSE06's, which may itself be too wide."]}, "run_times": {"this_property": ["Our DFT code, r²SCAN single point with Bader charges (10 atoms, 7×7×7 k-mesh): 10 s on 4 vCPUs (Intel Xeon)."]}}